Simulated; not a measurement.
{"formula": "NiZn2Si2", "space_group": "C2/m", "property": "optical response and colour of a metal", "method": {"name": "r²SCAN", "program": "dft", "known_error": "In our tests on 21 metals, its reflectance near 633 nm missed the measured one by 4 percentage points in the median, but by 19 to 28 in copper, TiN and AuAl₂, and in an earlier test by 38 in VN."}, "notes": ["The spectrum is that of independent particles, without local fields or spin–orbit coupling. The free electrons' damping isn't calculated, but taken as 0.1 eV. The transitions between bands are smeared by 0.1 eV, and their lifetimes, which would smooth peaks and dips, are left out.", "A reflectance is a flat surface's at normal incidence, and the colour is that of its mirror reflection in daylight. They and ε are means over polarisations. The film is free-standing and has that mean ε, and the sunlight is AM1.5G. The sphere is far smaller than the wavelength, and a value for a range is a mean over photon energy.", "The lowest plasmon is taken as the first energy at which ε₁ rises through zero with an ε₂ under 2, or under 5 if that zero is sharp. The strongest peak of energy loss can lie far higher. Over 8 eV ε₁ often grazes zero, so the plasmon can be many eV wide, and another zero could have counted. Its energy hasn't been tested against measurement."], "structure": {"cell": {"a": 8.51, "b": 3.619, "c": 9.13, "beta": 96.87}, "sites": [["Ni", "4i", 0.1936, 0, 0.3152], ["Zn", "4i", 0.0951, 0, 0.6989], ["Zn", "4i", 0.4305, 0, 0.8511], ["Si", "4i", 0.2808, 0, 0.0857], ["Si", "4i", 0.3616, 0, 0.5361]], "relaxed_in": "r²SCAN", "starting_structure": "a calculated one from the Alexandria database"}, "values": {"unscreened_plasma_energy_of_free_electrons_eV": 4.73, "least_unscreened_plasma_energy_over_polarisations_eV": 3.65, "polarisation_of_plasmon_and_onset": "in the direction in which the crystal conducts best", "lowest_plasmon_eV": 17.29, "interband_onset_eV": null, "reflectance_percent": {"450 nm": 60, "550 nm": 60, "633 nm": 56, "650 nm": 56}, "permittivity_at_633_nm": {"ε1": 11, "ε2": 31}, "interband_ε2": {"0.5 eV": 39, "0.75 eV": 24, "1 eV": 22, "1.25 eV": 24, "1.5 eV": 25, "2 eV": 31, "3 eV": 22, "5 eV": 9.8}, "colour_CIELAB": {"L*": 81, "a*": -2, "b*": -1, "C*": 2}, "sunlight_absorbed_by_an_opaque_piece_percent": 41, "daylight_through_a_10_nm_film_percent": 12, "width_of_hyperbolic_range_eV": 0.0, "absorption_of_a_small_sphere_in_water_um2_per_um3": {"400 to 700 nm": 9.1, "700 to 1350 nm": 4.6}, "mean_interband_ε2_from_800_to_2500_nm": 25}, "ground_state": {"method": "r²SCAN", "program": "dft", "energy_above_hull_meV_per_atom": 115, "magnetic_order": "none"}, "notes_on_the_results": {"notes": ["The free electrons' plasma energy is 4.73 eV (5.6 along b, 4.8 nearly perpendicular to the ab plane and 3.7 at 5° from a). The plasmon is given for light polarised in the direction in which the crystal conducts best. That polarisation's ε₁ first rises through zero at 1.15 eV, but with an ε₂ of 19 that is too damped to count as a plasmon. The lowest zero that is sharp, or has little loss, is the plasmon at 17.29 eV.", "Up to 8 eV, the mean ε₂ of the transitions between bands has a local peak of 34 at 2.2 eV. For light polarised in the direction in which the crystal conducts best, the ε₂ of the transitions between bands is already over 1 at 0.3 eV, the lowest energy that is looked at, so no onset is given. A clear window, in which it stays under 1 just above the plasmon, is looked for only where the plasmon lies under 5 eV.", "At 633 nm, depending on the polarisation, the reflectance runs from 53 to 61%, a contrast of 8 points.", "The absorption of a small sphere of it in water has no strong, clear peak between 0.5 and 5 eV, but rises to 47 μm² per μm³ by 5 eV. The sphere's plasmon needs ε₁ near −3.5 and a small ε₂.", "From 0.67 eV to 1.14 eV, ε₁ is negative for one polarisation and positive for another, and that is the widest of several such stretches. But to count as hyperbolic it has to be larger in size than ε₂ in both, and no such range is 0.05 eV wide. Within that stretch it comes nearest at 0.97 eV, where ε is −12 + 19i along b and 15 + 26i at 23° from a."]}, "run_times": {"this_property": ["r²SCAN single point with independent-particle optics (10 atoms, 450 k-points, 225-point k-mesh for the optics, 105 bands, k·p interpolation between the k-points): 41 s on 16 vCPUs (Intel Xeon)."]}}